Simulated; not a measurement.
{"formula": "C6H4ClCu2N5", "space_group": "Cc", "property": "effective masses", "method": {"name": "r²SCAN+rVV10 without spin–orbit coupling or phonons, as the bare bands' conductivity masses, averaged over each edge's carriers at 300 K", "program": "The DFT code and BoltzTraP2 26.3.1"}, "notes": ["A carrier's mass is the harmonic mean over directions.", "The distance to the next band is the least at one k-point, among the states within 0.1 eV of the edge.", "Values are capped at 50 mₑ. A heavier mass is only rough, and the interpolation's noise can make it far too light.", "Coordinates of k are in the reciprocal axes of the conventional cell.", "The remaining notes are on the crystal's structure and ground state.", "r²SCAN binds monovalent Cu in halides too weakly against divalent Cu and the metal, by 0.3 to 0.5 eV for each Cu atom in our tests against measurement. So it makes the real CuCl, CuBr and CuI unstable, and halides with less Cu too stable.", "r²SCAN+rVV10 puts Cu's and Ag's filled d levels too high, so such a compound's gap is typically 0.6 to 1.1 eV too narrow, and can close."], "caution": "Some of these results are doubtful; see the notes after them.", "values": {"electron_mass_mₑ": 3.2, "electron_masses_by_direction_mₑ": {"along a": 1.6, "along b": 3.4, "normal to the ab plane": "over 50"}, "electron_density_of_states_mass_mₑ": 5.3, "effective_density_of_conduction_states_at_300_K_per_cm3": 3e+20, "conduction_bottom_at": "zone-boundary point k = (0.5, 0.5, 0)", "distance_to_the_next_conduction_band_eV": 0.01, "hole_mass_mₑ": 15, "hole_masses_by_direction_mₑ": {"at 2° from c": 7.8, "along b": 18, "at 2° from the normal to the bc plane": "over 50"}, "hole_density_of_states_mass_mₑ": 14, "effective_density_of_valence_states_at_300_K_per_cm3": 1.4e+21, "valence_top_at": "near k = (1, 0.17, 0)", "distance_to_the_next_valence_band_eV": 0.0}, "structure": {"cell": {"a": 19.553, "b": 3.513, "c": 11.466, "beta": 102.85}, "sites": [["Cu", "4a", 0, -0.0065, 0], ["Cu", "4a", 0.0946, 0.1666, 0.3139], ["C", "4a", 0.2098, 0.0634, 0.2103], ["C", "4a", 0.2408, 0.3329, 0.3982], ["C", "4a", 0.277, 0.1069, 0.1939], ["C", "4a", 0.3099, 0.378, 0.3897], ["C", "4a", 0.3285, 0.2734, 0.2835], ["C", "4a", 0.3961, 0.3547, 0.2563], ["N", "4a", 0.1907, 0.1827, 0.3103], ["N", "4a", 0.4033, 0.3359, 0.143], ["N", "4a", 0.4555, 0.4804, 0.3289], ["N", "4a", 0.4675, 0.4541, 0.1449], ["N", "4a", 0.4998, 0.4603, 0.7565], ["H", "4a", 0.169, 0.0656, 0.6423], ["H", "4a", 0.2231, 0.4288, 0.4765], ["H", "4a", 0.2898, 0.0153, 0.1112], ["H", "4a", 0.347, 0.5072, 0.4633], ["Cl", "4a", 0.0857, 0.5085, 0.5003]], "relaxed_in": "r²SCAN+rVV10", "starting_structure": "a measured one from the Crystallography Open Database"}, "ground_state": {"method": "r²SCAN+rVV10", "program": "dft", "energy_above_hull_meV_per_atom": 270, "magnetic_order": "none"}, "notes_on_the_results": {"notes": ["Electrons, whose edge lies at the zone-boundary point k = (0.5, 0.5, 0): 1.59 mₑ along a, 3.42 along b and 51 normal to the ab plane, with a harmonic mean of 3.19. Their density-of-states mass, with all bands and valleys, is 5.28 mₑ. At the edge's own wavevector, the next band lies 0.19 eV higher. Among the states within 0.1 eV of the edge, that vertical distance falls to about 0.01 eV.", "Holes, whose edge lies at a point near k = (1, 0.17, 0): 7.80 mₑ at 2° from c, 18.4 along b and 78 at 2° from the normal to the bc plane, with a harmonic mean of 15.4. Their density-of-states mass, with all bands and valleys, is 14.3 mₑ. At the edge's own wavevector, the next band lies 0.05 eV lower. Among the states within 0.1 eV of the edge, that vertical distance falls to zero.", "HSE06 puts the valence top at zone-boundary point k = (1, 0, 0), so the holes' masses may differ from these.", "The gap of these bands, 1.30 eV, is well under HSE06's with spin–orbit coupling, 2.41, so their edges may be other states than the real ones, or have other shapes.", "The remaining notes are on the crystal's structure and ground state.", "Its volume ends 6% smaller than in the measured structure from which it began."], "on_the_method": {"known_error": "We have no test on bands as narrow as its electrons' and holes', whose masses depend strongly on the functional, and whose real carriers often hop as small polarons."}}, "run_times": {"this_property": ["r²SCAN+rVV10 single point with band energies, 7 runs (36 atoms, 40 k-points): from 11 s (bands at 1 k-point) to 73 s (bands at 320 k-points) on 16 vCPUs (AMD EPYC), summing to 5.4 min.", "BoltzTraP2, band interpolation and Boltzmann transport (36 atoms, 8 bands, 581 irreducible k-points): 22 s on 4 vCPUs (AMD EPYC).", "Together these used 88 vCPU-minutes."]}}